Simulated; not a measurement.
{"material": "amorphous Ge₅₀Te₃₉Se₁₁", "family": "selector and phase-change alloys", "design": {"base": "Ge", "second": "Se", "second_percent": 11, "third": "Te", "third_percent": 39, "fourth": null, "fourth_percent": 0}, "nominal_atomic_percent": {"Ge": 50.0, "Se": 11.0, "Te": 39.0}, "method": "One cell of this glass, which learned potentials quenched from the melt and DFT then relaxed. One cell's values scatter about the glass's. The melts were cooled under a load, which was chosen to bring six trial glasses near their measured densities. So fast a quench leaves more disorder than a real glass has, and the composition may really crystallise or unmix. VASP then calculated the cells in r²SCAN+rVV10 at one k-point, without spin. A cell counts as relaxed if no force is over 0.15 eV/Å. A learned potential proposes how the ions follow a strain or a field, and directions in which it slides are pinned. That can leave one cell's modulus a fifth too high. The moduli are Voigt's averages, an upper bound. Neighbours are counted within 0.4 Å of the sum of their covalent radii but not across four-membered rings, and their means are over the atoms. The mean bond length averages each kind of bond's median. The formation energy is from the elements' crystals and molecules, whose runs had their own cutoff and k-meshes, with no correction. The electrons' responses are plain r²SCAN's. The spectrum is of independent electrons on a finer mesh, with the empty bands raised by HSE06's shift. Tauc's line is fitted where α is 100,000 to 400,000 per cm. The index is at 1550 nm, from that spectrum alone. The index leaves out the defects' absorption, below the Tauc gap or under 0.25 eV in r²SCAN. A nearly gapless cell's index can be a fifth from the others'.", "check_against_measurements": {"summary": "Against measurements on chalcogenide films and glasses, this method's mean error, and its root-mean-square error in a change, were: density 3% low and 4% (32 cases, and 1 with no value); Young's modulus 14% low and 20% (32 cases); index 7% high and 11% (18 cases); dielectric constant κ 4% high and 24% (8 cases, and 2 with no value); Tauc gap 22% low and 29% (27 cases). Over amorphous materials of all sorts, they were 1% high and 2% for 50 bond lengths, and 1% high and 13% for 53 coordination numbers. Between like materials the Tauc gap did no better than predicting no change. There were too few cases to judge dielectric constant κ. No formation energy or thermal conductivity was compared.", "properties": {"density": {"bar": "met", "least_change_taken_as_resolved": "10%"}, "Young's modulus": {"bar": "missed, with an error in a change of 20%, against a bar of 13% and 44% for predicting no change", "least_change_taken_as_resolved": "22%"}, "refractive index": {"bar": "missed, with an error in a change of 11%, against a bar of 3.5% and 22% for predicting no change", "least_change_taken_as_resolved": "13%"}, "mean bond length": {"bar": "missed, with an error in a change of 2.7% among films, against a bar of 2% and 22% for predicting no change", "least_change_taken_as_resolved": "4%"}, "mean coordination number": {"bar": "missed, with an error in a change of 13% (15% among films), against a bar of 10% and 69% for predicting no change", "least_change_taken_as_resolved": "17%"}}, "failed": {"Tauc gap, between like materials": "an error in a change of 29%, against a bar of 9% and 24% for predicting no change"}}, "atoms_in_the_cell": {"Ge": 50, "Se": 11, "Te": 39}, "density_g_per_cm3": 5.533, "youngs_modulus_gpa": 36.195, "mean_coordination": 3.02, "mean_bond_length_angstrom": 2.701, "formation_energy_ev_per_atom": 0.029, "bulk_modulus_gpa": 25.107, "shear_modulus_gpa": 14.366, "failures": [], "structure_from_the_learned_potential": {"cubic_cell_side_angstrom": 14.129, "positions_angstrom": {"Ge": [[12.815, 2.412, 6.439], [13.071, 5.942, 1.231], [0.447, 12.298, 6.578], [7.649, 0.025, 1.698], [0.011, 8.726, 3.711], [2.573, 2.521, 6.866], [4.998, 14.113, 7.329], [7.303, 10.679, 3.11], [5.345, 3.51, 0.645], [9.134, 0.824, 7.435], [0.949, 7.197, 9.387], [2.658, 0.394, 0.716], [7.363, 6.546, 2.653], [2.904, 8.475, 1.898], [5.857, 8.1, 13.492], [10.725, 9.276, 3.292], [11.564, 0.036, 13.344], [6.272, 3.525, 7.137], [5.968, 7.244, 5.015], [14.122, 11.697, 13.927], [4.13, 6.884, 12.083], [0.308, 5.843, 11.447], [4.603, 9.271, 8.076], [3.43, 10.87, 4.901], [5.79, 11.221, 6.822], [2.512, 0.636, 10.168], [8.294, 6.471, 8.243], [11.506, 10.099, 11.8], [11.046, 4.86, 5.368], [5.605, 11.054, 1.063], [12.266, 12.058, 10.289], [12.819, 9.019, 5.823], [0.014, 0.162, 0.716], [8.779, 9.069, 11.765], [9.216, 0.199, 11.789], [2.76, 3.602, 12.68], [8.582, 4.88, 1.168], [11.366, 13.78, 8.611], [5.201, 12.397, 11.827], [13.412, 8.673, 8.251], [4.627, 1.512, 3.92], [9.377, 8.489, 9.396], [1.75, 11.082, 11.103], [9.736, 3.244, 13.743], [12.404, 2.371, 2.872], [11.624, 11.89, 3.134], [12.107, 3.295, 12.596], [7.36, 11.413, 8.814], [9.782, 2.981, 8.665], [3.102, 6.871, 5.816]], "Se": [[14.001, 10.97, 8.83], [4.641, 9.099, 3.567], [4.295, 1.996, 8.747], [12.612, 8.468, 1.839], [9.616, 10.661, 8.419], [2.471, 9.24, 6.642], [10.861, 7.786, 5.34], [10.936, 1.47, 10.294], [8.544, 4.67, 9.883], [3.131, 0.298, 5.623], [11.647, 7.71, 9.536]], "Te": [[3.264, 11.091, 13.368], [12.083, 6.051, 12.752], [0.1, 13.342, 11.631], [6.338, 9.916, 10.767], [9.017, 12.711, 3.704], [0.146, 3.552, 4.691], [10.86, 5.038, 2.533], [4.287, 13.12, 2.334], [7.52, 12.317, 13.757], [13.924, 0.508, 7.922], [11.338, 11.628, 14.115], [5.047, 6.283, 1.273], [0.696, 3.314, 10.842], [1.559, 5.472, 7.597], [13.69, 14.048, 3.308], [1.548, 6.62, 3.51], [7.543, 9.484, 5.56], [13.981, 9.334, 12.47], [1.902, 6.401, 13.47], [1.382, 10.776, 2.963], [8.336, 5.222, 5.888], [13.865, 2.947, 0.55], [3.502, 12.352, 9.302], [7.138, 3.199, 2.69], [3.96, 0.92, 12.547], [3.022, 8.579, 10.242], [10.149, 1.154, 1.243], [5.623, 6.752, 8.027], [12.045, 4.257, 8.155], [3.038, 2.741, 2.019], [7.001, 1.258, 5.807], [7.712, 2.3, 12.391], [4.634, 4.616, 11.018], [12.037, 11.568, 5.874], [10.603, 1.864, 5.209], [7.872, 6.665, 12.5], [8.644, 8.82, 1.641], [4.313, 3.993, 5.316], [7.377, 13.859, 9.759]]}}, "structure_relaxed_by_dft": {"cubic_cell_side_angstrom": 14.168, "positions_angstrom": {"Ge": [[12.902, 2.396, 6.535], [13.028, 5.841, 1.216], [0.556, 12.317, 6.678], [7.678, 14.093, 1.649], [0.04, 8.753, 3.749], [2.552, 2.586, 6.92], [4.975, 0.031, 7.261], [7.377, 10.684, 3.141], [5.334, 3.577, 0.572], [9.098, 0.808, 7.427], [0.988, 7.213, 9.534], [2.722, 0.35, 0.744], [7.396, 6.452, 2.808], [2.819, 8.515, 1.753], [5.79, 8.185, 13.636], [10.771, 9.294, 3.356], [11.726, 0.061, 13.454], [6.272, 3.705, 7.228], [5.713, 7.175, 5.353], [14.138, 11.706, 13.95], [4.035, 6.911, 12.237], [0.219, 5.738, 11.521], [4.148, 10.137, 7.962], [3.466, 11.183, 4.454], [5.876, 11.463, 6.637], [2.498, 0.84, 10.236], [8.429, 6.375, 8.242], [11.65, 9.926, 11.783], [11.161, 4.82, 5.394], [5.583, 10.935, 1.168], [12.293, 11.984, 10.345], [12.885, 9.003, 5.872], [0.016, 0.13, 0.739], [8.748, 9.06, 11.797], [9.208, 0.048, 11.823], [2.801, 3.536, 12.649], [8.581, 4.92, 1.087], [11.344, 13.723, 8.634], [5.434, 12.412, 11.95], [13.547, 8.667, 8.283], [4.666, 1.736, 3.963], [9.368, 8.485, 9.377], [1.905, 10.988, 11.113], [9.754, 3.183, 13.782], [12.48, 2.381, 2.896], [11.739, 11.881, 3.084], [12.116, 3.139, 12.644], [7.315, 11.471, 8.767], [9.805, 2.924, 8.71], [3.043, 7.247, 5.959]], "Se": [[14.083, 10.976, 8.877], [4.572, 9.213, 3.33], [4.301, 2.031, 8.767], [12.648, 8.396, 1.935], [9.553, 10.674, 8.366], [2.219, 9.589, 6.437], [10.89, 7.799, 5.4], [10.932, 1.393, 10.335], [8.634, 4.638, 9.959], [3.113, 0.441, 5.592], [11.725, 7.959, 9.716]], "Te": [[3.331, 11.169, 13.437], [11.957, 5.924, 12.824], [0.133, 13.246, 11.634], [6.36, 9.948, 10.74], [9.094, 12.695, 3.68], [0.097, 3.645, 4.731], [10.841, 4.999, 2.559], [4.518, 13.241, 2.395], [7.622, 12.174, 13.764], [13.947, 0.481, 8.045], [11.398, 11.658, 14.131], [5.054, 6.309, 1.38], [0.747, 3.2, 10.78], [1.567, 5.628, 7.561], [13.764, 14.087, 3.326], [1.671, 6.708, 3.631], [7.384, 9.475, 5.58], [0.026, 9.35, 12.429], [1.825, 6.208, 13.578], [1.257, 10.851, 2.76], [8.447, 5.158, 5.885], [13.944, 2.915, 0.582], [3.458, 12.407, 9.241], [7.149, 3.134, 2.587], [4.018, 0.924, 12.558], [3.174, 8.496, 10.125], [10.183, 1.115, 1.28], [5.83, 6.722, 8.111], [12.039, 4.276, 8.219], [3.044, 2.776, 1.984], [6.978, 1.306, 5.79], [7.72, 2.189, 12.472], [4.729, 4.657, 11.149], [12.173, 11.555, 5.885], [10.698, 1.794, 5.277], [7.707, 6.688, 12.526], [8.704, 8.777, 1.75], [4.294, 4.187, 5.369], [7.346, 13.906, 9.776]]}}, "run_times": ["melt and quench on a learned NEP in LAMMPS, and an anneal on PET-MAD-S 1.6, 6 runs (100 atoms): 1,053 to 1,676 s each on 4 vCPUs (AMD EPYC).", "r²SCAN+rVV10 relaxation in VASP, 6 runs (100 atoms): 690 to 1,292 s each on 16 vCPUs (AMD EPYC, Intel Xeon).", "r²SCAN response to a field in VASP, 2 runs (100 atoms): 3,138 to 3,631 s each on 16 vCPUs (AMD EPYC).", "r²SCAN+rVV10 force constants in VASP, 2 runs (100 atoms): 710 to 939 s each on 16 vCPUs (AMD EPYC, Intel Xeon).", "r²SCAN+rVV10 elastic constants in VASP, 6 runs (100 atoms): 704 to 1,233 s each on 16 vCPUs (AMD EPYC).", "HSE06 levels in VASP, 4 runs (100 atoms): 142 to 387 s each on 16 vCPUs (AMD EPYC).", "r²SCAN optical spectrum in VASP, 4 runs (100 atoms): 293 to 821 s each on 16 vCPUs (AMD EPYC).", "r²SCAN response to a field in VASP, with no result, 2 runs: 50 to 97 s each on 16 vCPUs (AMD EPYC, Intel Xeon)."]}